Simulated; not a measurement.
{"formula": "Rh2Pt3Cu3", "space_group": "Immm", "property": "electric field gradients and quadrupole couplings", "method": {"name": "r²SCAN", "program": "dft", "known_error": "These runs use the DFT code's usual PAW data, as the ground state did."}, "notes": ["The gradients are for atoms at rest. Vzz is the tensor's principal value of largest size. A coupling is the size of eQVzz/h, for the isotope's tabulated quadrupole moment Q (Stone, IAEA, INDC(NDS)-0833, 2021). A site's number counts its element's sites in the structure's order.", "Spin–orbit coupling is left out, which can move the gradients at and beside Pt. In our tests it moved some heavy elements' by next to nothing, and Bi's in Bi₂Se₃ by over half.", "At Rh, Cu1 and Cu2, a coarser mesh of k-points may change the gradient by up to a quarter, or by 0.04 × 10²¹ V/m² where it is small.", "The gradients are those of the magnetic state, whose order, uneven filling of the orbitals or slight distortion can give a site a gradient or an asymmetry that the structure's symmetry forbids. Where it makes a site's atoms differ, the largest is given. An NQR line leaves out the hyperfine field of that order, which would split it.", "The remaining notes are on the crystal's structure and ground state.", "The magnetic orders were compared without spin–orbit coupling, which is strong on Rh, and can change which is lowest.", "r²SCAN can give a metal moments that are too large, or that the real one lacks, and can choose the wrong order."], "values": {"sites": {"Rh": {"Vzz_1e21_V_per_m2": 1.11, "asymmetry": 0.39}, "Pt1": {"Vzz_1e21_V_per_m2": 5.05, "asymmetry": 0.59, "Vzz_axis": "along a"}, "Pt2": {"Vzz_1e21_V_per_m2": 6.68, "asymmetry": 0.05, "Vzz_axis": "along a"}, "Cu1": {"Vzz_1e21_V_per_m2": 2.03, "asymmetry": 0.38, "isotope": "63Cu", "quadrupole_coupling_size_MHz": 10.8, "highest_NQR_line_MHz": 5.52}, "Cu2": {"Vzz_1e21_V_per_m2": 0.71, "asymmetry": 0.59, "isotope": "63Cu", "quadrupole_coupling_size_MHz": 3.77, "highest_NQR_line_MHz": 1.99}}}, "structure": {"cell": {"a": 3.695, "b": 3.817, "c": 15.485}, "sites": [["Rh", "4i", 0, 0, 0.2498], ["Pt", "2a", 0, 0, 0], ["Pt", "4j", 0.5, 0, 0.3753], ["Cu", "2c", 0.5, 0.5, 0], ["Cu", "4j", 0.5, 0, 0.1238]], "relaxed_in": "r²SCAN", "starting_structure": "a calculated one from the Alexandria database"}, "ground_state": {"method": "r²SCAN", "program": "dft", "energy_above_hull_meV_per_atom": 65, "magnetic_order": "antiferromagnetic"}, "notes_on_the_results": {"notes": ["By Löwdin's projections in the DFT code, Pt1's d orbitals hold 9.14 electrons, and dxy + dx²−y² − (dxz + dyz)/2 − dz² is −0.16, with z along the axis of Vzz; Pt2's d orbitals hold 9.03 electrons, and dxy + dx²−y² − (dxz + dyz)/2 − dz² is −0.08, with z along the axis of Vzz. These counts move charge from anions to cations, so they compare only between sites with like neighbours, and to about 0.03 electron. A positive imbalance makes Vzz more positive, but uneven p orbitals, which aren't counted, often outweigh it.", "The gradient at Pt1 and Pt2 is what is left of large parts that cancel.", "We haven't compared a gradient at Pt1 and Pt2 with measurement, so the known error doesn't cover it."]}, "run_times": {"this_property": ["r²SCAN single point with electric field gradients (16 atoms, 858 k-points, spin-polarised): 3.6 min on 16 vCPUs (Intel Xeon).", "r²SCAN single point with electric field gradients on a coarser k-mesh as a check (16 atoms, 392 k-points, spin-polarised): 1.9 min on 16 vCPUs (Intel Xeon).", "r²SCAN single point (16 atoms, 400 k-points, spin-polarised): 2.1 min on 16 vCPUs (AMD EPYC).", "Together these used 2.0 vCPU-hours."]}}